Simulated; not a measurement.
{"formula": "RbTlCdBr4", "space_group": "P2_1/m", "property": "spin–orbit splittings at the band edges", "method": {"name": "r²SCAN with spin–orbit coupling", "program": "dft", "known_error": "In our tests on 11 semiconductors with no atom heavier than tellurium, r²SCAN's split-off energies were typically 5% under the measured ones (in Carrier and Wei, arXiv:cond-mat/0403409), while its gaps are usually too narrow, and its spin splittings have had only one test against measurement (Sakano et al., arXiv:1205.3005)."}, "notes": ["The bands, and so the gap, were made self-consistent with spin–orbit coupling, with no atom moved.", "The crystal has an inversion, which with time reversal keeps every level twofold, so no band's spins are split.", "The ground state's gap with the coupling is from another run, whose band edges were sought in another way.", "Coordinates of k are in the reciprocal axes of the conventional cell.", "The remaining notes are on the crystal's structure and ground state.", "Without spin–orbit coupling, the gap in r²SCAN+rVV10 of a halide of Tl or Pb is typically about 10% too narrow."], "structure": {"cell": {"a": 7.453, "b": 7.465, "c": 9.339, "beta": 108.11}, "sites": [["Rb", "2e", 0.2456, 0.25, 0.4387], ["Tl", "2e", 0.2783, 0.25, 0.9455], ["Cd", "2e", 0.7291, 0.25, 0.8124], ["Br", "2e", 0.9162, 0.25, 0.6209], ["Br", "2e", 0.9227, 0.25, 0.0942], ["Br", "4f", 0.5143, 0.0124, 0.252]], "relaxed_in": "r²SCAN+rVV10", "starting_structure": "a calculated one from the Alexandria database"}, "values": {"r²SCAN_gap_without_the_coupling_eV": 3.89, "r²SCAN_gap_with_the_coupling_eV": 3.8, "valence_top_at": "near k = (0, 0.29, 0.5)", "conduction_bottom_at": "near k = (0.26, 0, −0.02)", "valence_spin_splitting_meV": 0, "valence_spin_splitting_coefficient_α_eV_Å": 0, "conduction_spin_splitting_meV": 0, "conduction_spin_splitting_coefficient_α_eV_Å": 0}, "ground_state": {"method": "r²SCAN+rVV10", "program": "dft", "energy_above_hull_meV_per_atom": 49, "magnetic_order": "none"}, "notes_on_the_results": {"notes": ["Without the coupling, neither edge is a threefold level that lies clear of the other bands, so no split-off energy is given."]}, "run_times": {"this_property": ["r²SCAN single point (14 atoms, 3×3×3 k-mesh): 16 s on 4 vCPUs (Intel Xeon).", "r²SCAN single point (14 atoms, 90 k-points): 5 s on 16 vCPUs (AMD EPYC).", "r²SCAN single point with band energies, 3 runs (14 atoms, 3×3×3 k-mesh): from 5 s (bands at 27 k-points) to 28 s (bands at 76 k-points) on 16 vCPUs, summing to 51 s.", "r²SCAN+SOC single point with band energies (14 atoms, 3×3×3 k-mesh, with a search for the band edges over many further k-points): 14 s on 16 vCPUs (AMD EPYC).", "Together these used 20 vCPU-minutes."]}}